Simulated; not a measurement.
{"formula": "K4Pa3PuTe8", "space_group": "R-3m", "property": "Bader charges", "method": {"name": "r²SCAN+rVV10, with Bader's analysis of the density", "program": "our DFT code", "known_error": "In our tests on over 100 crystals, our DFT code's and VASP's mean charges of an element differed by 0.01 e in the median, and by about 0.3 e at most, in perchlorates, where our DFT code's match a calculation with all the electrons."}, "notes": ["A Bader charge is not an oxidation state: in a salt it's usually smaller, and in an alloy it also counts how the atoms share the space.", "Our own script averages the atoms' charges, and gives any maximum of the density on a bond between two like atoms of a non-metal or metalloid to those atoms.", "Electrons between the atoms, as in an electride, count as an atom's unless the density has a maximum there.", "The values leave out spin–orbit coupling.", "The remaining notes are on the crystal's structure and ground state.", "Few compounds of Pa have been made, so a missing competing phase is likelier than usual.", "A partly filled 5f shell has several states in r²SCAN, and a calculation can end in one that is up to 0.1 eV per atom above the lowest, with another gap and another ranking of the magnetic orders. In our tests, r²SCAN's volumes for metals with moments on uranium, plutonium or americium ran from 6% too small to 15% too large.", "DFT can miss strong correlation in the 5f bands of protactinium and plutonium, so the real states at the Fermi level may be quite different.", "r²SCAN+rVV10 can give a metal moments that are too large, or that the real one lacks, and can choose the wrong order."], "caution": "The crystal's structure or ground state is in some doubt; see the notes after the results.", "structure": {"cell": {"a": 8.957, "c": 24.712}, "sites": [["K", "3a", 0, 0, 0], ["K", "9e", 0.5, 0, 0], ["Pa", "9d", 0.5, 0, 0.5], ["Pu", "3b", 0, 0, 0.5], ["Te", "6c", 0, 0, 0.2394], ["Te", "18h", 0.165, 0.835, 0.0937]], "relaxed_in": "r²SCAN+rVV10", "starting_structure": "a calculated one from the Alexandria database"}, "values": {"mean_charges_e": {"K": 0.79, "Pa": 1.77, "Pu": 1.47, "Te": -1.24}, "mean_basin_volumes_Å3": {"K": 22.1, "Pa": 24.7, "Pu": 24.0, "Te": 48.3}}, "ground_state": {"method": "r²SCAN+rVV10", "program": "our DFT code", "energy_above_hull_meV_per_atom": 5, "magnetic_order": "ferromagnetic", "kind_of_order_is_decided_in_this_method": false}, "notes_on_the_results": {"notes": ["The remaining notes are on the crystal's structure and ground state.", "The ground state's moments on protactinium and plutonium are the spins alone, without the orbital moments that spin–orbit coupling brings. The real moments on protactinium and plutonium, and their order, may be quite different, and in many such metals they vanish.", "The magnetic order is undecided, since the lowest states are too close to rank with confidence."]}, "run_times": {"this_property": ["Our DFT code, r²SCAN+rVV10 single point with Bader charges (16 atoms, 384 k-points, spin-polarised): 13 min on 16 vCPUs (Intel Xeon)."]}}